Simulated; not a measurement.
{"formula": "RbKSr2Bi2", "space_group": "P4mm", "property": "refractive index and optical absorption", "method": {"name": "r²SCAN with spin–orbit coupling, by independent particles, with the shift that would give HSE06's gap without the coupling, and without excitons, local fields or phonons", "program": "dft", "known_error": "In our tests it missed 15 measured gaps of compounds of Tl, Pb or Bi by 0.4 eV on average, mostly too low, and eight refractive indices were 4% too high."}, "notes": ["Each transition is smeared by 0.1 eV, which limits how well an onset is placed.", "The remaining notes are on the crystal's structure and ground state.", "Without spin–orbit coupling, the gap in r²SCAN+rVV10 of a compound of Pb, Bi or Po can be far wider than the real one, as it is in PbTe and Bi₂Te₃.", "With spin–orbit coupling a gap in r²SCAN+rVV10 is usually too narrow, so it needn't be nearer the real one than the gap without."], "caution": "Some of these results are doubtful; see the notes after them.", "values": {"refractive_index_at_long_wavelengths": 2.65, "electronic_permittivity": 7.02, "refractive_index_at_589_nm": 3.26, "refractive_index_at_589_nm_by_polarisation": {"across c": 3.32, "along c": 3.14}, "birefringence_at_long_wavelengths": 0.058, "birefringence_at_589_nm": 0.176, "abbe_number": null, "onset_of_direct_absorption_at_1_per_μm_eV": 1.24, "onset_above_band_gap_eV": 0.38, "onset_of_direct_absorption_at_10_per_μm_eV": 1.92, "direct_absorption_at_589_nm_per_μm": 14, "efficiency_of_an_ideal_solar_cell_0.5_μm_thick_by_direct_absorption_percent": 20.5}, "structure": {"cell": {"a": 5.665, "c": 8.601}, "sites": [["Rb", "1a", 0, 0, 0], ["K", "1b", 0.5, 0.5, 0.257], ["Sr", "2c", 0.5, 0, 0.6306], ["Bi", "1a", 0, 0, 0.4213], ["Bi", "1b", 0.5, 0.5, 0.8425]], "relaxed_in": "r²SCAN+rVV10", "starting_structure": "a calculated one from the Open Quantum Materials Database"}, "ground_state": {"method": "r²SCAN+rVV10", "program": "dft", "energy_above_hull_meV_per_atom": 44, "magnetic_order": "none"}, "notes_on_the_results": {"notes": ["Every transition is moved up by 0.08 eV, which without the coupling would make the least direct gap 1.27 eV, as in HSE06. The coupling narrows r²SCAN's least direct gap by 0.40 eV, to 0.80 eV, which the shift makes 0.87 eV. It narrows r²SCAN's band gap by 0.35 eV, and the same change turns the 1.21 eV in HSE06 into 0.86 eV.", "Direct absorption that is under 1 per μm, but can still matter in a thick piece, begins at the least direct gap of 0.87 eV.", "Some polarisation reaches 1 per μm at 1.19 eV, and at 1.38 eV all of them do, a spread of 0.19 eV. By axis, it is first reached at 1.19 eV across c and 1.38 eV along c.", "Up to 8 eV, the mean ε₂, smoothed by 0.1 eV, has a peak of 9.9 at 3.0 eV.", "Light of 589 nm lies above the direct gap, so the index there is the real part of a complex one, which we haven't tested and which can change fast with the wavelength. The mean index rises by 0.2123 from 656 to 486 nm, for an Abbe number of 10.6, which doesn't count, since the crystal absorbs at or near those wavelengths.", "Sunlight (AM1.5G) offers 52.2 mA/cm² above the band gap of 0.86 eV, of which a film 500 nm thick on a mirror, with no reflection at its front, absorbs 39.6. With only the radiative loss of a perfect absorber with that gap, a film's efficiency would be 20.5%.", "Without the coupling, by the same functional and shift, absorption would reach 1 per μm at 1.56 eV, which is 0.35 eV above its band gap of 1.21 eV; the spread between polarisations would be 0.22 eV; at 589 nm the absorption would be 10 per μm and the index 3.26; a film's efficiency would be 23.0%."]}, "run_times": {"this_property": ["r²SCAN single point, 2 runs (6 atoms): 9 s (36 k-points) and 9 s (150 k-points) on 4 vCPUs (Intel Xeon).", "r²SCAN single point with band energies, 2 runs (6 atoms, 36 k-points): 12 s (bands at 6 k-points) and 19 s (bands at 43 k-points) on 4 vCPUs (Intel Xeon).", "HSE06 single point (6 atoms, 64 k-points): 15 s on 16 vCPUs (Intel Xeon).", "r²SCAN+SOC single point with band energies (6 atoms, 36 k-points, with a search for the band edges over many further k-points): 11 s on 16 vCPUs (AMD EPYC).", "r²SCAN+SOC single point with independent-particle optics (6 atoms, 108 k-points, 6,912-point k-mesh for the optics, 180 bands): 15 min on 16 vCPUs (Intel Xeon).", "r²SCAN single point with independent-particle optics (6 atoms, 108 k-points, 6,912-point k-mesh for the optics, 90 bands): 91 s on 16 vCPUs (Intel Xeon).", "r²SCAN single point with independent-particle optics (6 atoms, 64 k-points, 90 bands, k·p interpolation between the k-points): 36 s on 4 vCPUs (Intel Xeon).", "Together these used 4.7 vCPU-hours."]}}